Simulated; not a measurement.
{"formula": "MgSnAsP", "space_group": "Cc", "property": "effective masses", "method": {"name": "r²SCAN+rVV10 without spin–orbit coupling or phonons, as the bare bands' conductivity masses, averaged over each edge's carriers at 300 K", "program": "The DFT code and BoltzTraP2 26.3.1", "known_error": "In our tests against HSE06 with spin–orbit coupling, r²SCAN's mean masses were 8% off for the electrons of 12 semiconductors and 13% off for the holes of nine, which were mostly too light."}, "notes": ["A carrier's mass is the harmonic mean over directions.", "The distance to the next band is the least at one k-point, among the states within 0.1 eV of the edge.", "Spin–orbit coupling on its heavy atoms can change the masses markedly.", "The remaining notes are on the crystal's structure and ground state.", "The gap in r²SCAN+rVV10 is typically 20 to 30% too narrow, by our tests."], "structure": {"cell": {"a": 8.455, "b": 8.457, "c": 7.181, "beta": 125.78}, "sites": [["Mg", "4a", 0, 0.1332, 0], ["Sn", "4a", 0.0102, 0.3784, 0.5001], ["As", "4a", 0.131, 0.1234, 0.7495], ["P", "4a", 0.1301, 0.3782, 0.2507]], "relaxed_in": "r²SCAN+rVV10", "starting_structure": "a calculated one from the Open Quantum Materials Database"}, "values": {"electron_mass_mₑ": 0.14, "electron_masses_by_direction_mₑ": {"at 5° from c": 0.13, "along b": 0.14, "at 5° from the normal to the bc plane": 0.15}, "electron_density_of_states_mass_mₑ": 0.13, "effective_density_of_conduction_states_at_300_K_per_cm3": 1.2e+18, "conduction_bottom_at": "Γ", "distance_to_the_next_conduction_band_eV": 0.34, "hole_mass_mₑ": 0.51, "hole_masses_by_direction_mₑ": {"at 5° from c": 0.27, "along b": 0.69, "at 5° from the normal to the bc plane": 1.4}, "hole_density_of_states_mass_mₑ": 0.68, "effective_density_of_valence_states_at_300_K_per_cm3": 1.4e+19, "valence_top_at": "Γ", "distance_to_the_next_valence_band_eV": 0.05}, "ground_state": {"method": "r²SCAN+rVV10", "program": "dft", "energy_above_hull_meV_per_atom": 2, "magnetic_order": "none"}, "run_times": {"this_property": ["r²SCAN+rVV10 single point with band energies, 2 runs (8 atoms, 48 k-points): 11 s (bands at 25 k-points) and 19 s (bands at 72 k-points) on 4 vCPUs (AMD EPYC).", "r²SCAN+rVV10 single point with band energies, 4 runs (8 atoms, 48 k-points): from 12 s (bands at 320 k-points) to 17 s (bands at 297 k-points) on 16 vCPUs (AMD EPYC), summing to 60 s.", "BoltzTraP2, band interpolation and Boltzmann transport (8 atoms, 5 bands, 619 irreducible k-points): 29 s on 4 vCPUs (AMD EPYC).", "Together these used 20 vCPU-minutes."]}}